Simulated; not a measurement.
{"formula": "SrGeOSe2", "space_group": "P2_12_12_1", "property": "effective masses", "method": {"name": "r²SCAN without spin–orbit coupling or phonons, as the bare bands' conductivity masses, averaged over each edge's carriers at 300 K", "program": "The DFT code and BoltzTraP2 26.3.1", "known_error": "In our tests against HSE06 with spin–orbit coupling, r²SCAN's mean masses were 8% off for the electrons of 12 semiconductors and 13% off for the holes of nine, which were mostly too light."}, "notes": ["A carrier's mass is the harmonic mean over directions.", "The distance to the next band is the least at one k-point, among the states within 0.1 eV of the edge.", "The remaining notes are on the crystal's structure and ground state.", "The gap in r²SCAN is typically 20 to 30% too narrow, by our tests."], "values": {"electron_mass_mₑ": 0.41, "electron_masses_by_direction_mₑ": {"along b": 0.38, "along c": 0.38, "along a": 0.47}, "electron_density_of_states_mass_mₑ": 0.38, "effective_density_of_conduction_states_at_300_K_per_cm3": 5.9e+18, "conduction_bottom_at": "Γ", "distance_to_the_next_conduction_band_eV": 0.32, "hole_mass_mₑ": 1.4, "hole_masses_by_direction_mₑ": {"along a": 0.68, "along b": 2.9, "along c": 2.9}, "hole_density_of_states_mass_mₑ": 1.4, "effective_density_of_valence_states_at_300_K_per_cm3": 4.3e+19, "valence_top_at": "Γ", "distance_to_the_next_valence_band_eV": 0.0}, "structure": {"cell": {"a": 4.696, "b": 8.379, "c": 12.666}, "sites": [["Sr", "4a", 0.0819, 0.0668, 0.146], ["Ge", "4a", 0.2327, 0.3394, 0.567], ["O", "4a", 0.0208, 0.8198, 0.0385], ["Se", "4a", 0.0779, 0.2503, 0.7296], ["Se", "4a", 0.0794, 0.4129, 0.0322]], "relaxed_in": "r²SCAN", "starting_structure": "a calculated one from the Open Quantum Materials Database"}, "ground_state": {"method": "r²SCAN", "program": "dft", "energy_above_hull_meV_per_atom": 0, "magnetic_order": "none"}, "run_times": {"this_property": ["r²SCAN single point with band energies, 6 runs (20 atoms, 24 k-points): from 14 s (bands at 27 k-points) to 1.8 min (bands at 320 k-points) on 16 vCPUs (AMD EPYC), summing to 6.2 min.", "BoltzTraP2, band interpolation and Boltzmann transport (20 atoms, 8 bands, 254 irreducible k-points): 13 s on 4 vCPUs (AMD EPYC).", "Together these used 1.7 vCPU-hours."]}}